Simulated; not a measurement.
{"formula": "KCrSnO4", "space_group": "Pm", "property": "magnetic ordering temperature, exchange couplings and magnons", "method": {"name": "r²SCAN+U (U = 1 eV on Cr) fit to collinear orders' energies, with a classical Monte Carlo", "program": "The DFT code and UppASD 6.0.2", "known_error": "On oxides and fluorides with a U it was mostly too low, and came within a quarter of the measured ordering temperature for 7 of 9 in our first test but only 1 of 11 in a second, where it gave 0.1 to 2 times the measured one, and it was far too high for a ferromagnetic iodide."}, "notes": ["The couplings are from the energies of collinear orders, with the relaxed crystal held. 20 runs were made, in cells of up to 28 atoms. The k-meshes have 24 to 48 points.", "The Curie–Weiss temperature is much rougher than an ordering temperature, and can have the wrong sign where couplings compete.", "A coupling's neighbours are the number of such pairs that an atom of its first site has, on average.", "With the same couplings, quantum spins S would have mean-field and Curie–Weiss temperatures (S + 1)/S times as large as these classical ones.", "With a U the couplings and magnons may still be too strong. Classical spins order too low, which can hide that in the temperature.", "The values leave out spin–orbit coupling.", "The remaining notes are on the crystal's structure and ground state.", "In our tests on oxides, the gap in r²SCAN with a U missed measured ones by 0.5 eV on average, and was about as often too wide as too narrow.", "r²SCAN+U can choose the wrong magnetic order, or give one to a crystal that really has none."], "caution": "Some of these results are doubtful; see the notes after them.", "values": {"neel_temperature_K": 29, "mean_field_temperature_K": 75, "curie_weiss_temperature_K": 31, "model_keeps_the_order": true, "magnon_bandwidth_meV": 23, "fastest_magnon_speed_km_per_s": 3.0, "mean_spins_with_what_they_induce_μB": {"Cr": 3.0}, "chief_couplings": [{"pair": "Cr–Cr", "distance_Å": 3.11, "neighbours": 2, "spins": "parallel", "J_meV": 7.29}, {"pair": "Cr–Cr", "distance_Å": 5.27, "neighbours": 2, "spins": "opposed", "J_meV": -1.75}, {"pair": "Cr–Cr", "distance_Å": 6.12, "neighbours": 4, "spins": "opposed", "J_meV": -0.56}, {"pair": "Cr–Cr", "distance_Å": 6.23, "neighbours": 2, "spins": "parallel", "J_meV": -0.4}]}, "structure": {"cell": {"a": 5.266, "b": 3.113, "c": 6.531, "beta": 104.96}, "sites": [["K", "1a", 0, 0, 0], ["Cr", "1a", 0.15, 0, 0.5098], ["Sn", "1b", 0.6435, 0.5, 0.4911], ["O", "1a", 0.5334, 0, 0.6635], ["O", "1a", 0.7725, 0, 0.3323], ["O", "1b", 0.035, 0.5, 0.6645], ["O", "1b", 0.2488, 0.5, 0.3427]], "relaxed_in": "r²SCAN+U (U = 1 eV on Cr)", "starting_structure": "a calculated one, made by putting other elements into a structure from the Materials Project or the Crystallography Open Database and relaxing it with the learned potential PET-OMat"}, "ground_state": {"method": "r²SCAN+U", "program": "dft", "energy_above_hull_meV_per_atom": 19, "magnetic_order": "antiferromagnetic"}, "notes_on_the_results": {"notes": ["They are fitted to E = −Σ J e·e over pairs of unit vectors, so a positive J favours parallel spins. There are 7 couplings, out to 7.3 Å, which take in those of longer bonds. Of the couplings, 3 are too small to tell from none, and taken as none. The fit misses the energies by 0.00 meV per spin, where those energies span 18 meV per spin.", "All of one atom's couplings add up to: Cr +19.5 meV. In such a sum each counts as positive where it favours this order. In the model, parallel spins lie 5.7 meV per spin above this order, with the structure held.", "In the model this order is stable against every small turn, so no spiral, canting or other order lies lower.", "In one direction its order has next to no stiffness, since its layers or chains are hardly coupled or since couplings cancel, and a lone layer or chain of such spins never quite orders. So the Monte Carlo's figure is only an estimate: the temperature at which the order spreads across the finite sample that was simulated, or across one of its layers. Whether and where the real crystal orders would depend on its anisotropy and on quantum fluctuations, which are left out.", "The magnons are from linear spin-wave theory without anisotropy. The long waves' speed in the slowest direction couldn't be settled."]}, "run_times": {"this_property": ["r²SCAN+U single point, 14 runs (14 atoms, 48 k-points, spin-polarised): 24 to 44 s each on 4 vCPUs (Intel Xeon), summing to 7.0 min.", "r²SCAN+U single point, 6 runs (28 atoms, 24 k-points, spin-polarised): 8 to 23 s each on 16 vCPUs (Intel Xeon), summing to 1.7 min.", "UppASD, classical Heisenberg Monte Carlo temperature scan with the model's ground state and spin waves (2 spins and 10 couplings per cell, supercells of some thousands of spins): 21 s on 16 vCPUs (AMD EPYC).", "Together these used 61 vCPU-minutes."]}}